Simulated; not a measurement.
{"formula": "MgZn2F6", "space_group": "P-31m", "property": "effective masses", "method": {"name": "r²SCAN without spin–orbit coupling or phonons, as the bare bands' conductivity masses, averaged over each edge's carriers at 300 K", "program": "The DFT code and BoltzTraP2 26.3.1", "known_error": "We have no test on bands as narrow as its holes', whose masses depend strongly on the functional, and whose real carriers often hop as small polarons, while in our tests the electrons' masses of 12 semiconductors were 8% off HSE06's."}, "notes": ["A carrier's mass is the harmonic mean over directions.", "The distance to the next band is the least at one k-point, among the states within 0.1 eV of the edge.", "Coordinates of k are in the reciprocal axes of the conventional cell.", "The remaining notes are on the crystal's structure and ground state.", "The gap of a halide in r²SCAN is typically 25 to 35% too narrow, by our tests."], "structure": {"cell": {"a": 5.097, "c": 4.436}, "sites": [["Mg", "1a", 0, 0, 0], ["Zn", "2d", "1/3", "2/3", 0.5], ["F", "6k", 0.3277, 0, 0.2547]], "relaxed_in": "r²SCAN", "starting_structure": "a calculated one, made by putting other elements into a structure from the Materials Project or the Crystallography Open Database and relaxing it with the learned potential PET-OMat"}, "values": {"electron_mass_mₑ": 0.51, "electron_masses_by_direction_mₑ": {"in the ab plane": 0.49, "along c": 0.55}, "electron_density_of_states_mass_mₑ": 0.51, "effective_density_of_conduction_states_at_300_K_per_cm3": 9e+18, "conduction_bottom_at": "Γ", "distance_to_the_next_conduction_band_eV": "over 5", "hole_mass_mₑ": 3.2, "hole_masses_by_direction_mₑ": {"in the ab plane": 2.6, "along c": 6.0}, "hole_density_of_states_mass_mₑ": 5.0, "effective_density_of_valence_states_at_300_K_per_cm3": 2.8e+20, "valence_top_at": "near k = (0.66, −0.33, 0.12)", "distance_to_the_next_valence_band_eV": 0.0}, "ground_state": {"method": "r²SCAN", "program": "dft", "energy_above_hull_meV_per_atom": 32, "magnetic_order": "none"}, "notes_on_the_results": {"notes": ["Electrons, whose edge lies at Γ: 0.49 mₑ in the ab plane and 0.55 along c, with a harmonic mean of 0.51. Their density-of-states mass, with all bands and valleys, is 0.51 mₑ. At the edge's own wavevector, the next band lies 5.41 eV higher. Among the states within 0.1 eV of the edge, that vertical distance falls to about 5.24 eV.", "The remaining notes are on the crystal's structure and ground state.", "Another structure of this formula, one from Alexandria in space group P4_2/mnm, lies 30 meV per atom below the crystal."]}, "run_times": {"this_property": ["r²SCAN single point with band energies, 4 runs (9 atoms, 96 k-points): from 7 s (bands at 1 k-point) to 20 s (bands at 251 k-points) on 4 vCPUs (Intel Xeon), summing to 49 s.", "r²SCAN single point with band energies, 2 runs (9 atoms, 96 k-points, bands at 320 k-points): 6 s each on 16 vCPUs (AMD EPYC).", "BoltzTraP2, band interpolation and Boltzmann transport (9 atoms, 5 bands, 327 irreducible k-points): 10 s on 4 vCPUs (AMD EPYC).", "Together these used 7.1 vCPU-minutes."]}}